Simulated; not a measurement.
{"formula": "Li2BeSiO4", "space_group": "C222_1", "property": "effective masses", "method": {"name": "r²SCAN without spin–orbit coupling or phonons, as the bare bands' conductivity masses, averaged over each edge's carriers at 300 K", "program": "The DFT code and BoltzTraP2 26.3.1", "known_error": "In our tests against HSE06 with spin–orbit coupling, r²SCAN's mean masses were 8% off for the electrons of 12 semiconductors and 13% off for the holes of nine, which were mostly too light."}, "notes": ["A carrier's mass is the harmonic mean over directions.", "The distance to the next band is the least at one k-point, among the states within 0.1 eV of the edge.", "The remaining notes are on the crystal's structure and ground state.", "A real form can lie above another if it is made at high pressure or temperature. DFT can also misrank two forms, as r²SCAN puts rutile above anatase, and hcp Co above bcc.", "The gap in r²SCAN is typically 20 to 30% too narrow, by our tests."], "values": {"electron_mass_mₑ": 0.58, "electron_masses_by_direction_mₑ": {"along b": 0.58, "along c": 0.58, "along a": 0.59}, "electron_density_of_states_mass_mₑ": 0.58, "effective_density_of_conduction_states_at_300_K_per_cm3": 1.1e+19, "conduction_bottom_at": "Γ", "distance_to_the_next_conduction_band_eV": 2.67, "hole_mass_mₑ": 2.7, "hole_masses_by_direction_mₑ": {"along a": 1.9, "along c": 2.9, "along b": 4.4}, "hole_density_of_states_mass_mₑ": 2.6, "effective_density_of_valence_states_at_300_K_per_cm3": 1e+20, "valence_top_at": "Γ", "distance_to_the_next_valence_band_eV": 0.53}, "structure": {"cell": {"a": 6.842, "b": 6.903, "c": 6.091}, "sites": [["Li", "4a", 0.1819, 0, 0], ["Li", "4b", 0, 0.3035, 0.25], ["Be", "4a", 0.8193, 0, 0], ["Si", "4b", 0, 0.68, 0.25], ["O", "8c", 0.0307, 0.1861, 0.5332], ["O", "8c", 0.1868, 0.466, 0.7808]], "relaxed_in": "r²SCAN", "starting_structure": "a calculated one from the Materials Project"}, "ground_state": {"method": "r²SCAN", "program": "dft", "energy_above_hull_meV_per_atom": 7, "magnetic_order": "none"}, "notes_on_the_results": {"notes": ["The remaining notes are on the crystal's structure and ground state.", "The crystal lies 7 meV per atom above another structure of this formula, one from the Materials Project in space group Pc."]}, "run_times": {"this_property": ["r²SCAN single point with band energies (16 atoms, 72 k-points, bands at 75 k-points): 16 s on 4 vCPUs (AMD EPYC).", "r²SCAN single point with band energies, 4 runs (16 atoms, 72 k-points): from 12 s (bands at 320 k-points) to 15 s (bands at 249 k-points) on 16 vCPUs (AMD EPYC), summing to 55 s.", "BoltzTraP2, band interpolation and Boltzmann transport (16 atoms, 3 bands, 570 irreducible k-points): 5 s on 4 vCPUs (AMD EPYC).", "Together these used 16 vCPU-minutes."]}}